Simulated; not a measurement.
{"material": "amorphous Sb₅₇Ga₅Se₃₈", "nominal_atomic_percent": {"Ga": 5.0, "Sb": 57.0, "Se": 38.0}, "how_its_cells_were_made": "A learned potential (a NEP) cooled 6 melts of about 100 atoms (starting temperature 1200 K) at 0.7 K/ps, under 0.3 GPa, and another, PET-MAD, annealed them. VASP, in r²SCAN+rVV10 without spin, then relaxed each glass's atoms and volume at 0 K. The melts were cooled under a load, which was chosen to bring six trial glasses near their measured densities. So fast a quench leaves more disorder than a real glass has, and the composition may really crystallise or unmix.", "cell": "Number 4 of 6. One cell's values scatter about the glass's.", "atoms_in_the_cell": {"Ga": 5, "Sb": 57, "Se": 38}, "structure": {"method": "A learned potential's quench, last relaxed in r²SCAN+rVV10 by our DFT code.", "cubic_cell_side_angstrom": 14.531, "positions_angstrom": {"Ga": [[3.59, 8.77, 0.08], [14.07, 7.99, 8.4], [5.42, 5.93, 0.55], [11.47, 9.1, 10.27], [9.3, 9.8, 12.99]], "Sb": [[0.5, 9.03, 1.84], [3.22, 0.98, 9.11], [6.3, 6.77, 11.78], [11.41, 9.05, 2.04], [8.86, 1.68, 14.02], [4.33, 0.8, 4.13], [5.8, 2.97, 10.64], [8.38, 9.59, 8.19], [6.03, 12.68, 0.42], [11.9, 7.62, 14.13], [11.93, 5.19, 1.18], [11.46, 3.74, 4.91], [0.54, 4.15, 3.11], [10.11, 7.32, 5.34], [4.47, 2.01, 14.32], [0.6, 14.25, 9.24], [5.98, 2.31, 2.22], [11.43, 0.2, 10.61], [9.89, 13.77, 12.87], [2.26, 11.39, 12.85], [1.78, 11.58, 6.36], [4.55, 9.45, 3.91], [5.12, 4.89, 8.3], [14.34, 14.24, 0.68], [12.27, 2.98, 13.88], [6.64, 12.12, 5.9], [1.39, 11.44, 9.22], [11.92, 4.94, 10.89], [13.59, 12.0, 3.88], [10.26, 12.73, 8.84], [4.25, 11.97, 9.2], [1.05, 4.49, 8.42], [5.46, 6.65, 4.13], [10.36, 10.13, 6.11], [7.5, 13.48, 9.17], [11.18, 5.36, 8.11], [10.62, 12.81, 1.0], [1.37, 2.21, 11.71], [7.08, 3.84, 4.99], [9.22, 2.16, 4.01], [13.73, 2.9, 9.93], [7.47, 7.53, 6.38], [12.07, 1.27, 1.64], [3.42, 6.03, 6.17], [13.73, 5.93, 6.81], [9.22, 4.97, 2.15], [0.47, 3.89, 13.83], [1.97, 8.12, 4.13], [7.24, 12.83, 12.1], [7.78, 0.09, 1.68], [8.96, 7.77, 2.76], [11.18, 14.33, 6.48], [7.9, 4.96, 7.56], [1.57, 7.85, 11.61], [13.51, 1.92, 4.06], [7.87, 1.81, 8.86], [2.79, 3.53, 4.86]], "Se": [[5.19, 7.21, 9.47], [14.07, 12.95, 6.25], [4.0, 13.77, 7.3], [0.82, 13.76, 2.99], [0.45, 14.3, 11.88], [5.78, 8.29, 0.81], [1.75, 7.25, 0.39], [8.98, 10.79, 0.68], [11.3, 10.68, 12.03], [7.69, 4.69, 11.07], [9.49, 7.86, 9.73], [5.74, 1.87, 6.13], [11.21, 13.1, 4.09], [1.42, 2.42, 6.82], [1.51, 2.5, 1.26], [8.21, 10.65, 4.51], [0.16, 9.9, 12.43], [4.01, 5.19, 2.35], [5.62, 13.0, 3.69], [1.86, 8.3, 9.03], [3.79, 9.31, 12.14], [9.45, 7.44, 13.4], [4.35, 5.47, 12.92], [0.43, 9.41, 5.77], [6.55, 1.37, 12.77], [12.62, 9.93, 8.35], [11.44, 2.85, 7.36], [7.5, 4.71, 0.21], [8.75, 0.33, 5.88], [9.81, 2.23, 10.63], [13.03, 11.91, 0.56], [3.84, 14.08, 0.27], [13.18, 7.26, 10.76], [4.23, 13.88, 10.99], [13.24, 7.47, 3.14], [4.83, 10.18, 6.45], [2.77, 10.91, 0.88], [7.38, 10.32, 11.64]]}}, "density": {"method": "The volume that VASP's r²SCAN+rVV10 gave after the learned potential's quench.", "known_error": "It was about 4% under the measured density in 32 chalcogenide glasses and films.", "g_per_cm3": 5.57}, "thermal_conductivity": {"method": "Calculated by the harmonic theory of Allen and Feldman, in r²SCAN+rVV10 without spin, by our plane-wave PAW DFT code. That relaxed the cell's atoms again at its volume, to 0.003 eV/Å, and found its force constants by perturbation theory, at 420 eV and Γ. They were interpolated to 4×4×4 wavevectors. The long-ranged forces of the Born charges are left out in this cell, where the filled and empty levels at that k-point, which may be a defect's, lie within 0.5 eV, and the levels there are smeared by 0.05 eV. A mode's diffusivity sums its couplings to the others by the heat flux, and we gave that sum's delta function a Gaussian's standard deviation of 0.33 meV, which is four spacings of the lower half of the modes. The modes have Bose–Einstein statistics, and the structure is frozen at every temperature. Anharmonicity, the long free paths of sound waves, any electrons' heat and a film's interfaces are left out.", "known_error": "It usually reads low, and it failed its check on changes. For about 35 chalcogenide glasses and films at room temperature, it gave a median of about 0.75 of the measured value, and 0.6 to 1.15 for eight in ten. Most bulk selenides read about 0.7, as did Ge₂Sb₂Te₅, the best-measured film, while one laboratory's films and two Te-rich glasses mostly read high. It followed the changes among bulk Ge–Ga–Se glasses, but among like tellurides it did worse than assuming none. Other temperatures are unchecked, and many such glasses soften or crystallise below 600 K.", "at_300_k_w_per_m_k": 0.146, "along_x_y_and_z_at_300_k_w_per_m_k": [0.129, 0.14, 0.17], "by_temperature_w_per_m_k": {"100 K": 0.136, "150 K": 0.142, "200 K": 0.144, "250 K": 0.146, "300 K": 0.146, "400 K": 0.147, "500 K": 0.147, "600 K": 0.147}}, "run_times": ["r²SCAN+rVV10 relaxation, perturbation theory and Allen–Feldman sums in our DFT code (100 atoms): 3,503 s on 16 vCPUs (AMD EPYC)."]}